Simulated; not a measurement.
{"formula": "VRu4Si3", "space_group": "P4/mmm", "property": "relaxed structure and formation energy", "method": {"name": "r²SCAN", "program": "dft", "known_error": "On magnetic metals in our tests, it missed measured formation enthalpies by 0.08 eV per atom and volumes by 2% on average. Its competing phases and elements may have used one too. Put on one zero, their energies agreed within 0.13 meV per atom in nine of ten, but about one magnetic run in fifty ended in another state."}, "notes": ["A learned potential took the relaxation's first steps, and DFT finished it. No distortion of lower symmetry was looked for, except any that an order of spins or orbitals brings, so the crystal may be unstable against one.", "The hull is built from a list of measured and predicted phases of these elements, in the same method. Most of those were relaxed by a learned potential and then loosely by DFT, which in a few left the potential's cell as it was.", "In our tests the cohesive energies of 22 transition metals missed by 0.4 eV per atom on average, and a compound carries its elements' errors in proportion.", "The states at the Fermi level are averaged over about 0.1 eV.", "A label such as Si1 counts that element's sites, in the structure's order.", "The formation energy is relative to bcc V, hcp Ru and diamond Si.", "Our list of phases has no other structure of this formula, so none was compared.", "r²SCAN can give a metal moments that are too large, or that the real one lacks, and can choose the wrong order."], "values": {"formation_energy_eV_per_atom": -0.64, "energy_above_hull_meV_per_atom": 11, "cohesive_energy_eV_per_atom": 6.12, "band_gap_eV": 0.0, "states_at_fermi_level_per_eV_per_atom": 0.17, "unenhanced_sommerfeld_coefficient_mJ_per_K2_per_mol_of_atoms": 0.4, "density_g_per_cm3": 8.91, "volume_Å3_per_atom": 12.57, "magnetic_order": "antiferromagnetic", "kind_of_order_is_decided_in_this_method": true, "net_moment_μB_per_formula_unit": 0.0, "dimensions_of_bonding": 3, "is_polar": false, "nearest_neighbours_Å": {"Ru–Si": 2.51, "V–Ru": 2.56}, "neighbours": {"V": "8 Ru at 2.56 Å and 6 Si at 2.93 Å", "Ru": "6 Si (4 at 2.51 and 2 at 2.56 Å), 2 V at 2.56 Å and 6 Ru (1 at 2.84, 4 at 2.93 and 1 at 3.02 Å)", "Si1": "8 Ru at 2.51 Å, 4 Si at 2.93 Å and 2 V at 2.93 Å", "Si2": "8 Ru at 2.56 Å, 4 V at 2.93 Å and 2 Si at 2.93 Å", "Si3": "8 Ru at 2.51 Å and 6 Si at 2.93 Å"}, "lowest_mixture_of_other_formulas": [{"formula": "RuSi", "space_group": "P2_13", "share_of_atoms": 0.5, "formation_energy_eV_per_atom": -0.66, "structure_is_from": "the Materials Project"}, {"formula": "Ru2VSi", "space_group": "Fm-3m", "share_of_atoms": 0.5, "formation_energy_eV_per_atom": -0.643, "structure_is_from": "the Materials Project"}], "energy_above_that_mixture_meV_per_atom": 11}, "structure": {"cell": {"a": 4.142, "c": 5.863}, "sites": [["V", "1a", 0, 0, 0], ["Ru", "4i", 0, 0.5, 0.2579], ["Si", "1b", 0, 0, 0.5], ["Si", "1c", 0.5, 0.5, 0], ["Si", "1d", 0.5, 0.5, 0.5]], "relaxed_in": "r²SCAN", "before_relaxation": {"source": "a calculated one from the Alexandria database", "space_group": "P4/mmm", "cell": {"a": 4.171, "c": 5.927}, "sites": [["V", "1a", 0, 0, 0], ["Ru", "4i", 0, 0.5, 0.2567], ["Si", "1b", 0, 0, 0.5], ["Si", "1c", 0.5, 0.5, 0], ["Si", "1d", 0.5, 0.5, 0.5]]}}, "notes_on_the_results": {"notes": ["The relaxed crystal is itself among the listed phases, one from Alexandria.", "It has no gap, as the valence and conduction bands overlap, by at least 0.22 eV."]}, "run_times": {"relaxation_and_ground_state": ["The learned potential PET-OMat, first guess at the structure, which DFT may not use (8 atoms): 14 s on 4 vCPUs (Intel Xeon).", "r²SCAN single point, 8 runs: from 6 s (8 atoms, 490 k-points, light settings) to 39 s (8 atoms, 864 k-points, spin-polarised) on 4 vCPUs, summing to 1.9 min.", "r²SCAN single point, 4 runs (16 atoms, spin-polarised, light settings): from 6 s to 14 s (both of those: 250 k-points) on 16 vCPUs (AMD EPYC), summing to 37 s.", "r²SCAN relaxation, 2 runs (spin-polarised, 5 steps): 16 s (8 atoms, 392 k-points) and 25 s (16 atoms, 200 k-points) on 4 vCPUs.", "r²SCAN single point with band energies, 2 runs (16 atoms, 432 k-points, spin-polarised): 3 s (bands at 21 k-points) and 3 s (bands at 105 k-points) on one H100 GPU.", "r²SCAN single point with band energies, 2 runs (16 atoms, 432 k-points, spin-polarised): 33 s (bands at 339 k-points) and 53 s (bands at 22 k-points) on 16 vCPUs.", "Together these used 44 vCPU-minutes and 6 s of an H100."]}}